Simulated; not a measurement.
{"formula": "C5H9N2O8Y", "space_group": "C222_1", "property": "Raman spectrum", "method": {"name": "harmonic modes at Γ, from force constants by displacements in r²SCAN+rVV10, and Born charges and Raman tensors by perturbation theory in r²SCAN, with Placzek's formula for a powder's areas at 532 nm and 300 K, off resonance", "program": "The DFT code, with our own scripts for the modes, their symmetries and their areas", "known_error": "In our tests on 40 insulators, half of 110 measured Raman lines were met within 1.4%, and nine in ten within 7%; the line of largest area was the one that is measured strongest in 8 of 10 crystals (whose spectra we took from memory), and no efficiency was set against a measured one."}, "notes": ["Strongest means of largest area. Widths aren't calculated, and a narrow line may stand taller.", "Only a few kinds of bond are examined in naming a mode's motion, so it may also stretch others.", "Stability away from Γ wasn't calculated.", "The remaining notes are on the crystal's structure and ground state.", "The gap in r²SCAN+rVV10 is typically 20 to 30% too narrow, by our tests."], "caution": "Some of these results are doubtful; see the notes after them.", "values": {"lines_allowed_by_symmetry": 147, "strongest_line_cm-1": 79, "strongest_line_percent_of_area": 8, "strongest_line_efficiency_1e-9_per_cm_per_sr": 47, "total_efficiency_1e-9_per_cm_per_sr": 590, "lines": [{"frequency_cm-1": 33, "symmetry": "B3", "area_percent_of_strongest": null, "kinetic_energy_and_motion": "O 58%, N 21%"}, {"frequency_cm-1": 48, "symmetry": "B1", "area_percent_of_strongest": null, "kinetic_energy_and_motion": "O 36%, N 23%, C 20%"}, {"frequency_cm-1": 54, "symmetry": "B1", "area_percent_of_strongest": 30, "kinetic_energy_and_motion": "O 32%, N 31%"}, {"frequency_cm-1": 70, "symmetry": "A", "area_percent_of_strongest": 48, "kinetic_energy_and_motion": "O 56%, C 28%; shifts HCO₂ groups"}, {"frequency_cm-1": 75, "symmetry": "B3", "area_percent_of_strongest": 8, "kinetic_energy_and_motion": "C 43%, H 30%, N 25%"}, {"frequency_cm-1": 77, "symmetry": "A", "area_percent_of_strongest": 75, "kinetic_energy_and_motion": "O 50%, C 35%; shifts HCO₂ groups"}, {"frequency_cm-1": 78, "symmetry": "B1", "area_percent_of_strongest": "<1", "kinetic_energy_and_motion": "O 64%, C 16%; shifts HCO₂ groups"}, {"frequency_cm-1": 79, "symmetry": "B1", "area_percent_of_strongest": 100, "kinetic_energy_and_motion": "N 42%, C 26%, O 15%"}, {"frequency_cm-1": 86, "symmetry": "B3", "area_percent_of_strongest": 1, "kinetic_energy_and_motion": "N 37%, O 23%, C 20%"}, {"frequency_cm-1": 91, "symmetry": "B2", "area_percent_of_strongest": 4, "kinetic_energy_and_motion": "O 60%, N 18%, C 16%"}, {"frequency_cm-1": 95, "symmetry": "B3", "area_percent_of_strongest": 2, "kinetic_energy_and_motion": "O 55%, C 19%"}, {"frequency_cm-1": 96, "symmetry": "A", "area_percent_of_strongest": 15, "kinetic_energy_and_motion": "O 44%, H 24%, C 19%; turns HCO₂ groups"}, {"frequency_cm-1": 99, "symmetry": "B2", "area_percent_of_strongest": 2, "kinetic_energy_and_motion": "O 87%; turns HCO₂ groups"}, {"frequency_cm-1": 101, "symmetry": "B1", "area_percent_of_strongest": 26, "kinetic_energy_and_motion": "O 55%, C 19%"}, {"frequency_cm-1": 104, "symmetry": "B3", "area_percent_of_strongest": 4, "kinetic_energy_and_motion": "N 34%, O 28%, C 19%"}, {"frequency_cm-1": 113, "symmetry": "B2", "area_percent_of_strongest": 5, "kinetic_energy_and_motion": "N 56%, O 17%, H 16%; turns HC(NH₂)₂ groups"}, {"frequency_cm-1": 113, "symmetry": "A", "area_percent_of_strongest": 7, "kinetic_energy_and_motion": "O 41%, N 34%, C 17%"}, {"frequency_cm-1": 121, "symmetry": "B3", "area_percent_of_strongest": 2, "kinetic_energy_and_motion": "O 42%, C 23%, N 22%"}, {"frequency_cm-1": 125, "symmetry": "B1", "area_percent_of_strongest": 50, "kinetic_energy_and_motion": "C 39%, H 30%; turns HCO₂ groups"}, {"frequency_cm-1": 127, "symmetry": "B1", "area_percent_of_strongest": 6, "kinetic_energy_and_motion": "N 54%; shifts HC(NH₂)₂ groups"}, {"frequency_cm-1": 133, "symmetry": "B3", "area_percent_of_strongest": 3, "kinetic_energy_and_motion": "O 50%, N 23%"}, {"frequency_cm-1": 133, "symmetry": "B2", "area_percent_of_strongest": 4, "kinetic_energy_and_motion": "N 32%, C 24%, O 18%"}, {"frequency_cm-1": 143, "symmetry": "A", "area_percent_of_strongest": 85, "kinetic_energy_and_motion": "N 62%, O 20%; turns HC(NH₂)₂ groups"}, {"frequency_cm-1": 154, "symmetry": "B2", "area_percent_of_strongest": 4, "kinetic_energy_and_motion": "O 62%, C 28%; shifts HCO₂ groups"}, {"frequency_cm-1": 157, "symmetry": "A", "area_percent_of_strongest": 3, "kinetic_energy_and_motion": "O 49%, N 26%, C 17%"}, {"frequency_cm-1": 159, "symmetry": "B2", "area_percent_of_strongest": 15, "kinetic_energy_and_motion": "O 33%, C 28%, H 26%; turns HCO₂ groups"}, {"frequency_cm-1": 161, "symmetry": "B3", "area_percent_of_strongest": 9, "kinetic_energy_and_motion": "O 62%, C 22%; shifts HCO₂ groups"}, {"frequency_cm-1": 162, "symmetry": "B1", "area_percent_of_strongest": 7, "kinetic_energy_and_motion": "O 66%"}, {"frequency_cm-1": 166, "symmetry": "A", "area_percent_of_strongest": 1, "kinetic_energy_and_motion": "O 69%; turns HCO₂ groups"}, {"frequency_cm-1": 168, "symmetry": "B2", "area_percent_of_strongest": 6, "kinetic_energy_and_motion": "O 53%, C 21%"}, {"frequency_cm-1": 169, "symmetry": "B1", "area_percent_of_strongest": 7, "kinetic_energy_and_motion": "O 73%"}, {"frequency_cm-1": 173, "symmetry": "B3", "area_percent_of_strongest": 3, "kinetic_energy_and_motion": "O 62%, Y 21%; turns HCO₂ groups"}, {"frequency_cm-1": 179, "symmetry": "B1", "area_percent_of_strongest": 5, "kinetic_energy_and_motion": "O 52%, C 22%, Y 17%"}, {"frequency_cm-1": 183, "symmetry": "B2", "area_percent_of_strongest": 7, "kinetic_energy_and_motion": "O 48%, C 33%"}, {"frequency_cm-1": 186, "symmetry": "A", "area_percent_of_strongest": 14, "kinetic_energy_and_motion": "O 67%, C 21%; shifts HCO₂ groups"}, {"frequency_cm-1": 190, "symmetry": "B3", "area_percent_of_strongest": 8, "kinetic_energy_and_motion": "O 60%, Y 18%, C 15%; shifts HCO₂ groups"}, {"frequency_cm-1": 195, "symmetry": "B1", "area_percent_of_strongest": 13, "kinetic_energy_and_motion": "C 35%, H 34%, O 26%; turns HCO₂ groups"}, {"frequency_cm-1": 199, "symmetry": "B1", "area_percent_of_strongest": 9, "kinetic_energy_and_motion": "O 51%, C 21%, H 21%; turns HCO₂ groups"}, {"frequency_cm-1": 206, "symmetry": "B3", "area_percent_of_strongest": 22, "kinetic_energy_and_motion": "C 29%, H 28%, O 27%; turns HCO₂ groups"}, {"frequency_cm-1": 211, "symmetry": "A", "area_percent_of_strongest": "<1", "kinetic_energy_and_motion": "O 80%; turns HCO₂ groups"}, {"frequency_cm-1": 212, "symmetry": "A", "area_percent_of_strongest": 30, "kinetic_energy_and_motion": "O 89%; turns HCO₂ groups"}, {"frequency_cm-1": 216, "symmetry": "B2", "area_percent_of_strongest": 5, "kinetic_energy_and_motion": "O 77%; turns HCO₂ groups"}, {"frequency_cm-1": 223, "symmetry": "B1", "area_percent_of_strongest": 5, "kinetic_energy_and_motion": "O 34%, Y 27%, C 23%; turns HCO₂ groups"}, {"frequency_cm-1": 230, "symmetry": "B2", "area_percent_of_strongest": 10, "kinetic_energy_and_motion": "O 71%, C 15%; turns HCO₂ groups"}, {"frequency_cm-1": 233, "symmetry": "B2", "area_percent_of_strongest": 12, "kinetic_energy_and_motion": "O 70%"}, {"frequency_cm-1": 234, "symmetry": "B3", "area_percent_of_strongest": 3, "kinetic_energy_and_motion": "O 79%; shifts HCO₂ groups"}, {"frequency_cm-1": 234, "symmetry": "B1", "area_percent_of_strongest": 2, "kinetic_energy_and_motion": "O 66%, C 17%"}, {"frequency_cm-1": 237, "symmetry": "A", "area_percent_of_strongest": 2, "kinetic_energy_and_motion": "O 76%, C 15%"}, {"frequency_cm-1": 246, "symmetry": "B3", "area_percent_of_strongest": 3, "kinetic_energy_and_motion": "O 74%"}, {"frequency_cm-1": 249, "symmetry": "B3", "area_percent_of_strongest": 11, "kinetic_energy_and_motion": "O 55%, Y 33%"}, {"frequency_cm-1": 250, "symmetry": "B2", "area_percent_of_strongest": 3, "kinetic_energy_and_motion": "O 77%; turns HCO₂ groups"}, {"frequency_cm-1": 260, "symmetry": "A", "area_percent_of_strongest": 2, "kinetic_energy_and_motion": "O 67%; turns HCO₂ groups"}, {"frequency_cm-1": 262, "symmetry": "B1", "area_percent_of_strongest": 2, "kinetic_energy_and_motion": "O 94%; turns HCO₂ groups"}, {"frequency_cm-1": 271, "symmetry": "B3", "area_percent_of_strongest": 5, "kinetic_energy_and_motion": "O 69%, C 17%; turns HCO₂ groups"}, {"frequency_cm-1": 277, "symmetry": "B1", "area_percent_of_strongest": 1, "kinetic_energy_and_motion": "O 66%, Y 17%; stretches Y–O"}, {"frequency_cm-1": 278, "symmetry": "A", "area_percent_of_strongest": 1, "kinetic_energy_and_motion": "O 58%, Y 34%; stretches Y–O"}, {"frequency_cm-1": 279, "symmetry": "B1", "area_percent_of_strongest": "<1", "kinetic_energy_and_motion": "O 78%"}, {"frequency_cm-1": 289, "symmetry": "B3", "area_percent_of_strongest": "<1", "kinetic_energy_and_motion": "O 68%, Y 22%; shifts HCO₂ groups"}, {"frequency_cm-1": 308, "symmetry": "B1", "area_percent_of_strongest": 1, "kinetic_energy_and_motion": "O 54%, C 20%, Y 18%; shifts HCO₂ groups"}, {"frequency_cm-1": 310, "symmetry": "B2", "area_percent_of_strongest": "<1", "kinetic_energy_and_motion": "O 59%, Y 29%; shifts HCO₂ groups"}, {"frequency_cm-1": 311, "symmetry": "B3", "area_percent_of_strongest": 12, "kinetic_energy_and_motion": "H 43%, C 39%, N 15%; turns HC(NH₂)₂ groups"}, {"frequency_cm-1": 312, "symmetry": "B1", "area_percent_of_strongest": 5, "kinetic_energy_and_motion": "H 37%, C 35%; turns HC(NH₂)₂ groups"}, {"frequency_cm-1": 339, "symmetry": "B2", "area_percent_of_strongest": "<1", "kinetic_energy_and_motion": "O 78%, C 20%; shifts HCO₂ groups"}, {"frequency_cm-1": 520, "symmetry": "A", "area_percent_of_strongest": 7, "kinetic_energy_and_motion": "H 44%, N 32%, C 24%; bends HC(NH₂)₂ groups"}, {"frequency_cm-1": 522, "symmetry": "B2", "area_percent_of_strongest": 3, "kinetic_energy_and_motion": "H 44%, N 32%, C 24%; bends HC(NH₂)₂ groups"}, {"frequency_cm-1": 728, "symmetry": "B1", "area_percent_of_strongest": "<1", "kinetic_energy_and_motion": "H 79%, N 16%; bends HC(NH₂)₂ groups"}, {"frequency_cm-1": 738, "symmetry": "B2", "area_percent_of_strongest": "<1", "kinetic_energy_and_motion": "H 86%; bends HC(NH₂)₂ groups"}, {"frequency_cm-1": 770, "symmetry": "A", "area_percent_of_strongest": "<1", "kinetic_energy_and_motion": "H 73%; bends HC(NH₂)₂ groups"}, {"frequency_cm-1": 786, "symmetry": "B3", "area_percent_of_strongest": "<1", "kinetic_energy_and_motion": "H 72%; bends HC(NH₂)₂ groups"}, {"frequency_cm-1": 791, "symmetry": "B2", "area_percent_of_strongest": "<1", "kinetic_energy_and_motion": "O 55%, H 28%, C 17%; bends HCO₂ groups"}, {"frequency_cm-1": 794, "symmetry": "A", "area_percent_of_strongest": 1, "kinetic_energy_and_motion": "O 53%, H 30%, C 16%; bends HCO₂ groups"}, {"frequency_cm-1": 797, "symmetry": "B3", "area_percent_of_strongest": 3, "kinetic_energy_and_motion": "O 72%, C 25%; bends HCO₂ groups"}, {"frequency_cm-1": 801, "symmetry": "B1", "area_percent_of_strongest": "<1", "kinetic_energy_and_motion": "O 73%, C 24%; bends HCO₂ groups"}, {"frequency_cm-1": 801, "symmetry": "A", "area_percent_of_strongest": "<1", "kinetic_energy_and_motion": "O 66%, C 24%; bends HCO₂ groups"}, {"frequency_cm-1": 808, "symmetry": "A", "area_percent_of_strongest": 2, "kinetic_energy_and_motion": "O 64%, C 25%; bends HCO₂ groups"}, {"frequency_cm-1": 808, "symmetry": "B3", "area_percent_of_strongest": "<1", "kinetic_energy_and_motion": "O 60%, C 24%; bends HCO₂ groups"}, {"frequency_cm-1": 809, "symmetry": "B2", "area_percent_of_strongest": "<1", "kinetic_energy_and_motion": "O 71%, C 23%; bends HCO₂ groups"}, {"frequency_cm-1": 824, "symmetry": "B2", "area_percent_of_strongest": "<1", "kinetic_energy_and_motion": "H 72%, O 20%; bends HC(NH₂)₂ groups"}, {"frequency_cm-1": 834, "symmetry": "A", "area_percent_of_strongest": "<1", "kinetic_energy_and_motion": "H 72%, O 20%; bends HC(NH₂)₂ groups"}, {"frequency_cm-1": 867, "symmetry": "B3", "area_percent_of_strongest": "<1", "kinetic_energy_and_motion": "H 77%, C 19%; bends HC(NH₂)₂ groups"}, {"frequency_cm-1": 871, "symmetry": "B1", "area_percent_of_strongest": "<1", "kinetic_energy_and_motion": "H 79%, C 18%; bends HC(NH₂)₂ groups"}, {"frequency_cm-1": 1057, "symmetry": "B3", "area_percent_of_strongest": 1, "kinetic_energy_and_motion": "H 78%; bends HC(NH₂)₂ groups"}, {"frequency_cm-1": 1059, "symmetry": "B1", "area_percent_of_strongest": 2, "kinetic_energy_and_motion": "H 61%, C 32%; bends HCO₂ groups"}, {"frequency_cm-1": 1059, "symmetry": "A", "area_percent_of_strongest": 1, "kinetic_energy_and_motion": "H 55%, C 39%; bends HCO₂ groups"}, {"frequency_cm-1": 1061, "symmetry": "B3", "area_percent_of_strongest": "<1", "kinetic_energy_and_motion": "H 64%, C 28%; bends HCO₂ groups"}, {"frequency_cm-1": 1062, "symmetry": "B2", "area_percent_of_strongest": "<1", "kinetic_energy_and_motion": "H 55%, C 39%; bends HCO₂ groups"}, {"frequency_cm-1": 1063, "symmetry": "B1", "area_percent_of_strongest": "<1", "kinetic_energy_and_motion": "H 80%; bends HC(NH₂)₂ groups"}, {"frequency_cm-1": 1078, "symmetry": "B1", "area_percent_of_strongest": "<1", "kinetic_energy_and_motion": "H 58%, C 36%; bends HCO₂ groups"}, {"frequency_cm-1": 1078, "symmetry": "B2", "area_percent_of_strongest": 1, "kinetic_energy_and_motion": "H 58%, C 36%; bends HCO₂ groups"}, {"frequency_cm-1": 1082, "symmetry": "B3", "area_percent_of_strongest": 1, "kinetic_energy_and_motion": "H 58%, C 37%; bends HCO₂ groups"}, {"frequency_cm-1": 1082, "symmetry": "B1", "area_percent_of_strongest": "<1", "kinetic_energy_and_motion": "H 58%, C 36%; bends HCO₂ groups"}, {"frequency_cm-1": 1138, "symmetry": "B2", "area_percent_of_strongest": 4, "kinetic_energy_and_motion": "N 50%, H 47%; bends HC(NH₂)₂ groups"}, {"frequency_cm-1": 1140, "symmetry": "A", "area_percent_of_strongest": 14, "kinetic_energy_and_motion": "N 51%, H 47%; bends HC(NH₂)₂ groups"}, {"frequency_cm-1": 1147, "symmetry": "B1", "area_percent_of_strongest": "<1", "kinetic_energy_and_motion": "H 86%; bends HC(NH₂)₂ groups"}, {"frequency_cm-1": 1151, "symmetry": "B3", "area_percent_of_strongest": "<1", "kinetic_energy_and_motion": "H 86%; bends HC(NH₂)₂ groups"}, {"frequency_cm-1": 1355, "symmetry": "B1", "area_percent_of_strongest": 1, "kinetic_energy_and_motion": "H 81%; bends HC(NH₂)₂ groups"}, {"frequency_cm-1": 1355, "symmetry": "B3", "area_percent_of_strongest": 4, "kinetic_energy_and_motion": "H 80%, N 16%; bends HC(NH₂)₂ groups"}, {"frequency_cm-1": 1359, "symmetry": "B1", "area_percent_of_strongest": 7, "kinetic_energy_and_motion": "H 86%; bends HCO₂ groups"}, {"frequency_cm-1": 1361, "symmetry": "B2", "area_percent_of_strongest": 2, "kinetic_energy_and_motion": "H 88%; bends HCO₂ groups"}, {"frequency_cm-1": 1381, "symmetry": "B3", "area_percent_of_strongest": 3, "kinetic_energy_and_motion": "H 73%, O 20%; bends HCO₂ groups"}, {"frequency_cm-1": 1382, "symmetry": "A", "area_percent_of_strongest": 8, "kinetic_energy_and_motion": "H 61%, O 26%; bends HCO₂ groups"}, {"frequency_cm-1": 1387, "symmetry": "B1", "area_percent_of_strongest": 1, "kinetic_energy_and_motion": "H 60%, O 26%; bends HCO₂ groups"}, {"frequency_cm-1": 1389, "symmetry": "B2", "area_percent_of_strongest": 2, "kinetic_energy_and_motion": "O 52%, C 37%; stretches C–O symmetrically"}, {"frequency_cm-1": 1390, "symmetry": "A", "area_percent_of_strongest": 13, "kinetic_energy_and_motion": "O 51%, C 36%; stretches C–O symmetrically"}, {"frequency_cm-1": 1391, "symmetry": "B2", "area_percent_of_strongest": 4, "kinetic_energy_and_motion": "H 65%, O 21%; bends HCO₂ groups"}, {"frequency_cm-1": 1392, "symmetry": "B3", "area_percent_of_strongest": 10, "kinetic_energy_and_motion": "O 45%, C 30%, H 25%; stretches C–O symmetrically"}, {"frequency_cm-1": 1396, "symmetry": "B1", "area_percent_of_strongest": 11, "kinetic_energy_and_motion": "H 43%, O 35%, C 22%"}, {"frequency_cm-1": 1397, "symmetry": "A", "area_percent_of_strongest": 19, "kinetic_energy_and_motion": "O 47%, C 33%, H 19%; stretches C–O symmetrically"}, {"frequency_cm-1": 1401, "symmetry": "B3", "area_percent_of_strongest": 4, "kinetic_energy_and_motion": "H 78%, O 16%; bends HCO₂ groups"}, {"frequency_cm-1": 1402, "symmetry": "B1", "area_percent_of_strongest": "<1", "kinetic_energy_and_motion": "H 75%, O 18%; bends HCO₂ groups"}, {"frequency_cm-1": 1402, "symmetry": "B2", "area_percent_of_strongest": 3, "kinetic_energy_and_motion": "O 44%, C 31%, H 24%; stretches C–O symmetrically"}, {"frequency_cm-1": 1413, "symmetry": "A", "area_percent_of_strongest": 53, "kinetic_energy_and_motion": "C 38%, H 31%, N 16%"}, {"frequency_cm-1": 1415, "symmetry": "B2", "area_percent_of_strongest": "<1", "kinetic_energy_and_motion": "H 39%, C 37%, N 19%"}, {"frequency_cm-1": 1421, "symmetry": "B3", "area_percent_of_strongest": 6, "kinetic_energy_and_motion": "O 58%, C 38%; stretches C–O symmetrically"}, {"frequency_cm-1": 1430, "symmetry": "A", "area_percent_of_strongest": 18, "kinetic_energy_and_motion": "O 47%, C 38%; stretches C–O symmetrically"}, {"frequency_cm-1": 1535, "symmetry": "B1", "area_percent_of_strongest": 6, "kinetic_energy_and_motion": "H 75%, C 20%; bends HC(NH₂)₂ groups"}, {"frequency_cm-1": 1550, "symmetry": "B3", "area_percent_of_strongest": 13, "kinetic_energy_and_motion": "H 75%, C 21%; bends HC(NH₂)₂ groups"}, {"frequency_cm-1": 1597, "symmetry": "B3", "area_percent_of_strongest": "<1", "kinetic_energy_and_motion": "C 67%, O 22%; stretches C–O antisymmetrically"}, {"frequency_cm-1": 1598, "symmetry": "B1", "area_percent_of_strongest": "<1", "kinetic_energy_and_motion": "C 68%, O 24%; stretches C–O antisymmetrically"}, {"frequency_cm-1": 1602, "symmetry": "B2", "area_percent_of_strongest": 1, "kinetic_energy_and_motion": "H 50%, C 28%"}, {"frequency_cm-1": 1603, "symmetry": "A", "area_percent_of_strongest": 4, "kinetic_energy_and_motion": "C 64%, O 21%; stretches C–O antisymmetrically"}, {"frequency_cm-1": 1613, "symmetry": "B1", "area_percent_of_strongest": 3, "kinetic_energy_and_motion": "C 62%, O 21%, H 16%; stretches C–O antisymmetrically"}, {"frequency_cm-1": 1625, "symmetry": "B1", "area_percent_of_strongest": "<1", "kinetic_energy_and_motion": "C 68%, O 23%; stretches C–O antisymmetrically"}, {"frequency_cm-1": 1626, "symmetry": "B3", "area_percent_of_strongest": "<1", "kinetic_energy_and_motion": "C 61%, O 22%, H 16%; stretches C–O antisymmetrically"}, {"frequency_cm-1": 1633, "symmetry": "B2", "area_percent_of_strongest": "<1", "kinetic_energy_and_motion": "C 44%, H 33%, O 16%; stretches C–O antisymmetrically"}, {"frequency_cm-1": 1637, "symmetry": "A", "area_percent_of_strongest": 16, "kinetic_energy_and_motion": "H 77%, N 16%; bends HC(NH₂)₂ groups"}, {"frequency_cm-1": 1709, "symmetry": "B2", "area_percent_of_strongest": "<1", "kinetic_energy_and_motion": "C 68%, O 30%; stretches C–O antisymmetrically"}, {"frequency_cm-1": 1719, "symmetry": "B1", "area_percent_of_strongest": "<1", "kinetic_energy_and_motion": "C 57%, N 27%, H 15%; stretches C–N antisymmetrically"}, {"frequency_cm-1": 1739, "symmetry": "B3", "area_percent_of_strongest": 1, "kinetic_energy_and_motion": "C 55%, N 28%, H 17%; stretches C–N antisymmetrically"}, {"frequency_cm-1": 2946, "symmetry": "A", "area_percent_of_strongest": 44, "kinetic_energy_and_motion": "H 93%; stretches C–H"}, {"frequency_cm-1": 2947, "symmetry": "B3", "area_percent_of_strongest": 21, "kinetic_energy_and_motion": "H 93%; stretches C–H"}, {"frequency_cm-1": 2947, "symmetry": "B1", "area_percent_of_strongest": 12, "kinetic_energy_and_motion": "H 92%; stretches C–H"}, {"frequency_cm-1": 2951, "symmetry": "B2", "area_percent_of_strongest": 1, "kinetic_energy_and_motion": "H 92%; stretches C–H"}, {"frequency_cm-1": 2965, "symmetry": "A", "area_percent_of_strongest": 37, "kinetic_energy_and_motion": "H 92%; stretches C–H"}, {"frequency_cm-1": 2965, "symmetry": "B3", "area_percent_of_strongest": "<1", "kinetic_energy_and_motion": "H 92%; stretches C–H"}, {"frequency_cm-1": 2993, "symmetry": "B2", "area_percent_of_strongest": "<1", "kinetic_energy_and_motion": "H 92%; stretches C–H"}, {"frequency_cm-1": 2994, "symmetry": "A", "area_percent_of_strongest": 28, "kinetic_energy_and_motion": "H 92%; stretches C–H"}, {"frequency_cm-1": 3134, "symmetry": "B2", "area_percent_of_strongest": "<1", "kinetic_energy_and_motion": "H 91%; stretches C–H"}, {"frequency_cm-1": 3134, "symmetry": "A", "area_percent_of_strongest": 23, "kinetic_energy_and_motion": "H 91%; stretches C–H"}, {"frequency_cm-1": 3323, "symmetry": "B1", "area_percent_of_strongest": "<1", "kinetic_energy_and_motion": "H 96%; stretches N–H symmetrically"}, {"frequency_cm-1": 3325, "symmetry": "B3", "area_percent_of_strongest": 2, "kinetic_energy_and_motion": "H 96%; stretches N–H symmetrically"}, {"frequency_cm-1": 3370, "symmetry": "A", "area_percent_of_strongest": 74, "kinetic_energy_and_motion": "H 96%; stretches N–H symmetrically"}, {"frequency_cm-1": 3371, "symmetry": "B2", "area_percent_of_strongest": 6, "kinetic_energy_and_motion": "H 96%; stretches N–H symmetrically"}, {"frequency_cm-1": 3455, "symmetry": "B3", "area_percent_of_strongest": 3, "kinetic_energy_and_motion": "H 90%; stretches N–H antisymmetrically"}, {"frequency_cm-1": 3456, "symmetry": "B1", "area_percent_of_strongest": 5, "kinetic_energy_and_motion": "H 90%; stretches N–H antisymmetrically"}, {"frequency_cm-1": 3459, "symmetry": "A", "area_percent_of_strongest": 6, "kinetic_energy_and_motion": "H 90%; stretches N–H antisymmetrically"}, {"frequency_cm-1": 3463, "symmetry": "B2", "area_percent_of_strongest": 1, "kinetic_energy_and_motion": "H 90%; stretches N–H antisymmetrically"}], "optical_modes_by_where_symmetry_allows_them": {"Raman": "34A", "Raman and infrared": "40B1 + 35B2 + 38B3"}, "mean_electronic_permittivity": 2.48}, "structure": {"cell": {"a": 6.623, "b": 18.414, "c": 8.37}, "sites": [["N", "8c", 0.1401, 0.0604, 0.3333], ["H", "4a", 0.2567, 0, 0], ["H", "4b", 0, 0.1524, 0.25], ["H", "4b", 0, 0.8132, 0.25], ["H", "8c", 0.1586, 0.0054, 0.3275], ["H", "8c", 0.1954, 0.2101, 0.0503], ["H", "8c", 0.237, 0.0911, 0.3996], ["Y", "4b", 0, 0.3568, 0.25], ["C", "4a", 0.4234, 0, 0], ["C", "4b", 0, 0.0933, 0.25], ["C", "4b", 0, 0.873, 0.25], ["C", "8c", 0.2297, 0.2565, 0.971], ["O", "8c", 0.0141, 0.4495, 0.0699], ["O", "8c", 0.1651, 0.0951, 0.7738], ["O", "8c", 0.1748, 0.3183, 0.0161], ["O", "8c", 0.1787, 0.2559, 0.3426]], "relaxed_in": "r²SCAN+rVV10", "starting_structure": "a measured one from the Crystallography Open Database"}, "ground_state": {"method": "r²SCAN+rVV10", "program": "dft", "energy_above_hull_meV_per_atom": 124, "magnetic_order": "none"}, "notes_on_the_results": {"notes": ["Its lines under 50 cm⁻¹ aren't counted among the strongest, in the shares or in the efficiencies. They lie close to the laser's own line, and their areas go nearly as the inverse square of an unsure frequency. As calculated, and in percent of the strongest line above 50 cm⁻¹, those areas are 233 at 33 and 56 at 48 cm⁻¹.", "The line at 143 cm⁻¹ is 85% as strong as the strongest, so a small error could make them change places.", "A spectrum might not resolve the strongest and the lines at 77.4 and 77.5 cm⁻¹. As one line, they would have an efficiency of 81.8 × 10⁻⁹ per cm and steradian, but only vibrations that symmetry makes equal count as one line here.", "For the three strongest lines above 50 cm⁻¹, the sites with at least 15% of the kinetic energy are: N (42%) and C2 (15%) in the B1 line at 79 cm⁻¹; N (62%) in the A line at 143 cm⁻¹; C4 (28%) and O2 (23%) in the A line at 77 cm⁻¹. An element's sites are numbered in the structure's order.", "Polar modes are given at their transverse frequencies, with only the Raman area that is scattered within about 15 cm⁻¹ of those. Their longitudinal and oblique waves scatter at other frequencies, up to 3481 cm⁻¹, and are left out of the lines, the total and the shares."]}, "run_times": {"this_property": ["r²SCAN+rVV10 finite-difference Γ-point phonons with their ground state (50 atoms, 24 k-points): 11 min on 16 vCPUs (Intel Xeon).", "r²SCAN DFPT permittivity and Born charges with their ground state (50 atoms, 24 k-points, further k-points of its own for the field's response): 29 s on 16 vCPUs (Intel Xeon).", "r²SCAN DFPT Raman tensors and χ⁽²⁾ with their ground state (50 atoms, 6 k-points, 24-point k-mesh for the density and further k-points of its own for the field's response): 2.0 min on 16 vCPUs (Intel Xeon).", "Together these used 3.5 vCPU-hours."]}}